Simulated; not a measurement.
{"series": "Binding of H₂PO₄⁻, to give Bi(III) with n × phosphate, at a net charge of +3 − n", "what_changes": "the number of ligands, n", "about": "These values are gathered from the members' own records, and the series may have further members that aren't given here. A pair of members is compared in the methods that have both. The methods disagree on it if two put it in opposite orders, each by more than any stated margin, and it's otherwise too close to tell if one is within that margin. Signs are counted likewise. A percentage is null where the mean size is within the margin. Agreement between methods doesn't show that they're right.", "quantities": [{"quantity": "log₁₀ K of binding, with 12 outer waters", "methods_and_checks": ["Single points in def2-TZVPD and SMD water, with any CCSD(T) in a local approximation (DLPNO) and near its basis limit, on B3LYP-D4's structures and vibrations of the lowest forms that a learned potential proposed, at 25 °C. Any CCSD(T) has ωB97M-V's outer waters. All methods share their arrangements, which scatter by about 6 kJ/mol a solute, so small differences between members may be chance. Against 553 binding constants that were measured, or follow from measured constants, ωB97M-V's values with 12 outer waters were 2.5 powers of ten off on average (50% of their mean size), with a mean error of +1.8. The other methods' average misses were: PBE0-D3(BJ) 3.3, r²SCAN-D4 2.9, CCSD(T) 2.5 (on 131). Between like-charged cases that differ only in the ion or the ligand, the 2741 changes were off by 67% of their measured mean size, and 92% of the 1754 of a power of ten or more had the right sign. Within one oxidation state, the 2708 changes were off by 67% of their measured mean size, and 92% of the 1736 of a power of ten or more had the right sign. The check of ωB97M-V, whose marks were 2 powers of ten, 50% and 85%, was missed."], "members": [{"member": "n = 1", "note": "[Bi(H₂O)₈]³⁺ + H₂PO₄⁻ ⇌ [Bi(H₂PO₄)(H₂O)₇]²⁺ + H₂O.", "ωB97M-V": 2.8, "PBE0-D3(BJ)": 2.8, "r²SCAN-D4": 2.1}, {"member": "n = 2", "note": "[Bi(H₂PO₄)(H₂O)₇]²⁺ + H₂PO₄⁻ ⇌ [Bi(H₂PO₄)₂(H₂O)₄]⁺ + 3 H₂O.", "ωB97M-V": 2.4, "PBE0-D3(BJ)": 4.2, "r²SCAN-D4": 1.5}], "agreement": {"margin": 0.5, "all methods": {"on_each_member's_sign": {"agree": 2, "disagree": 0}, "on_each_pair's_order": {"agree": 0, "disagree": 1}}, "PBE0-D3(BJ) against ωB97M-V": {"on_each_member's_sign": {"agree": 2, "disagree": 0}, "on_each_pair's_order": {"agree": 0, "disagree": 0, "too_close_to_tell": 1}, "mean_difference": 0.9, "mean_absolute_difference_as_percent_of_the_mean_size": 34.6, "mean_absolute_difference_in_changes_between_members_as_percent_of_their_mean_size": null}, "r²SCAN-D4 against ωB97M-V": {"on_each_member's_sign": {"agree": 2, "disagree": 0}, "on_each_pair's_order": {"agree": 0, "disagree": 0, "too_close_to_tell": 1}, "mean_difference": -0.8, "mean_absolute_difference_as_percent_of_the_mean_size": 30.8, "mean_absolute_difference_in_changes_between_members_as_percent_of_their_mean_size": null}}}, {"quantity": "log₁₀ K of binding, with no outer waters", "methods_and_checks": ["Single points in def2-TZVPD and SMD water, with any CCSD(T) in a local approximation (DLPNO) and near its basis limit, on B3LYP-D4's structures and vibrations of the lowest forms that a learned potential proposed, at 25 °C. Each species' form was chosen by ωB97M-V, allowing for outer waters, and so needn't be its lowest without them, or in another method. Against 553 binding constants that were measured, or follow from measured constants, ωB97M-V's values with no outer waters were 9.3 powers of ten off on average (185% of their mean size), with a mean error of +9.3. The other methods' average misses were: PBE0-D3(BJ) 10.0, r²SCAN-D4 10.1, LC-ωPBE-D3(BJ) 10.4, CCSD(T) 9.1 (on 188). Between like-charged cases that differ only in the ion or the ligand, the 2741 changes were off by 121% of their measured mean size, and 93% of the 1754 of a power of ten or more had the right sign. Within one oxidation state, the 2708 changes were off by 120% of their measured mean size, and 93% of the 1736 of a power of ten or more had the right sign. The check of ωB97M-V, whose marks were 2 powers of ten, 50% and 85%, was missed."], "members": [{"member": "n = 1", "note": "[Bi(H₂O)₈]³⁺ + H₂PO₄⁻ ⇌ [Bi(H₂PO₄)(H₂O)₇]²⁺ + H₂O.", "ωB97M-V": 6.9, "PBE0-D3(BJ)": 7.4, "r²SCAN-D4": 7.3, "LC-ωPBE-D3(BJ)": 7.1}, {"member": "n = 2", "note": "[Bi(H₂PO₄)(H₂O)₇]²⁺ + H₂PO₄⁻ ⇌ [Bi(H₂PO₄)₂(H₂O)₄]⁺ + 3 H₂O.", "ωB97M-V": 10.5, "PBE0-D3(BJ)": 11.4, "r²SCAN-D4": 10.1, "LC-ωPBE-D3(BJ)": 12.3}], "agreement": {"margin": 0.5, "all methods": {"on_each_member's_sign": {"agree": 2, "disagree": 0}, "on_each_pair's_order": {"agree": 1, "disagree": 0}}, "PBE0-D3(BJ) against ωB97M-V": {"on_each_member's_sign": {"agree": 2, "disagree": 0}, "on_each_pair's_order": {"agree": 1, "disagree": 0}, "mean_difference": 0.7, "mean_absolute_difference_as_percent_of_the_mean_size": 8.0, "mean_absolute_difference_in_changes_between_members_as_percent_of_their_mean_size": 11.1}, "r²SCAN-D4 against ωB97M-V": {"on_each_member's_sign": {"agree": 2, "disagree": 0}, "on_each_pair's_order": {"agree": 1, "disagree": 0}, "mean_difference": 0.0, "mean_absolute_difference_as_percent_of_the_mean_size": 4.6, "mean_absolute_difference_in_changes_between_members_as_percent_of_their_mean_size": 22.2}, "LC-ωPBE-D3(BJ) against ωB97M-V": {"on_each_member's_sign": {"agree": 2, "disagree": 0}, "on_each_pair's_order": {"agree": 1, "disagree": 0}, "mean_difference": 1.0, "mean_absolute_difference_as_percent_of_the_mean_size": 11.5, "mean_absolute_difference_in_changes_between_members_as_percent_of_their_mean_size": 44.4}}}, {"quantity": "the product's shortest bond from the centre to that ligand, in Å", "methods_and_checks": ["B3LYP-D4 in C-PCM water, with no outer waters. Each species' form was chosen by ωB97M-V, allowing for outer waters, and so needn't be its lowest without them, or in another method."], "members": [{"member": "n = 1", "note": "In [Bi(H₂PO₄)(H₂O)₇]²⁺.", "B3LYP-D4": 2.355}, {"member": "n = 2", "note": "In [Bi(H₂PO₄)₂(H₂O)₄]⁺.", "B3LYP-D4": 2.19}]}]}